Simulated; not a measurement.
{"formula": "Ag3Cd2PuO6", "space_group": "C2/m", "property": "effective masses", "method": {"name": "r²SCAN without spin–orbit coupling or phonons, as the bare bands' conductivity masses, averaged over each edge's carriers at 300 K", "program": "The DFT code and BoltzTraP2 26.3.1", "known_error": "We have no test on magnets or on bands as narrow as its electrons', whose masses depend strongly on the functional, and whose real carriers often hop as small polarons."}, "notes": ["A carrier's mass is the harmonic mean over directions.", "The distance to the next band is the least at one k-point, among the states within 0.1 eV of the edge.", "The masses are averaged over magnetic domains.", "The moments are held in their order, which a real crystal may have lost at 300 K. Another order, even of nearly the same energy, can halve or double a heavy mass.", "Values are capped at 50 mₑ. A heavier mass is only rough, and the interpolation's noise can make it far too light.", "In reality an actinide's 5f bands are much changed by spin–orbit coupling and by correlation, which are left out, so the figures for any edge that is made of them are only a rough guide.", "The remaining notes are on the crystal's structure and ground state.", "A partly filled 5f shell has several states in r²SCAN, and a calculation can end in one that is up to 0.1 eV per atom above the lowest, with another gap and another ranking of the magnetic orders.", "r²SCAN puts the filled 5f levels of plutonium too high and the empty ones too low, so the real gap may be much wider than r²SCAN's, as it was by 1.5 to 2 eV in our tests of three dioxides.", "r²SCAN can choose the wrong magnetic order, or give one to a crystal that really has none."], "caution": "Some of these results are doubtful; see the notes after them.", "values": {"electron_mass_mₑ": "over 50", "electron_masses_by_direction_mₑ": {"along c": 31, "along b": "over 50", "normal to the bc plane": "over 50"}, "electron_density_of_states_mass_mₑ": 19, "effective_density_of_conduction_states_at_300_K_per_cm3": 2.1e+21, "distance_to_the_next_conduction_band_of_its_spin_eV": 0.34, "hole_mass_mₑ": 1.8, "hole_masses_by_direction_mₑ": {"along b": 1.2, "at 17° from the normal to the ab plane": 2.1, "at 17° from a": 2.7}, "hole_density_of_states_mass_mₑ": 2.1, "effective_density_of_valence_states_at_300_K_per_cm3": 7.8e+19, "distance_to_the_next_valence_band_of_its_spin_eV": 0.07}, "structure": {"cell": {"a": 5.87, "b": 10.188, "c": 6.663, "beta": 107.3}, "sites": [["Ag", "2a", 0, 0, 0], ["Ag", "4g", 0, 0.3452, 0], ["Cd", "4h", 0, 0.1667, 0.5], ["Pu", "2d", 0, 0.5, 0.5], ["O", "4i", 0.1266, 0, 0.3232], ["O", "8j", 0.0969, 0.3431, 0.3236]], "relaxed_in": "r²SCAN", "starting_structure": "a calculated one from the Alexandria database"}, "ground_state": {"method": "r²SCAN", "program": "dft", "energy_above_hull_meV_per_atom": 20, "magnetic_order": "antiferromagnetic"}, "notes_on_the_results": {"notes": ["Electrons: 31.3 mₑ along c, 150 along b and 500 normal to the bc plane, with a harmonic mean of 74. Their density-of-states mass, with all bands and valleys, is 19.4 mₑ. At the edge's own wavevector, the next band of its spin lies 0.48 eV higher. Among the states within 0.1 eV of the edge, that vertical distance falls to about 0.34 eV.", "The gap of these bands, 0.77 eV, is well under HSE06's, 2.05, so their edges may be other states than the real ones, or have other shapes.", "The magnetic cell is twice as large as the crystal's primitive cell. That folds the bands, so the next band can be the same one, brought from another wavevector.", "The remaining notes are on the crystal's structure and ground state.", "The ground state's moments on plutonium are the spins alone, without the orbital moments that spin–orbit coupling brings. The real moments on plutonium, and their order, may be quite different, or they may vanish.", "The ground state's band edges weren't searched for again with spin–orbit coupling, so its gap with that may be too wide."]}, "run_times": {"this_property": ["r²SCAN single point with band energies, 5 runs (24 atoms, 120 k-points, spin-polarised): from 8.4 min (bands at 82 k-points) to 14 min (bands at 269 k-points) on 32 vCPUs (Intel Xeon), summing to 59 min.", "BoltzTraP2, band interpolation and Boltzmann transport (24 atoms, 10 bands, 609 irreducible k-points): 6 s on 4 vCPUs (AMD EPYC).", "Together these used 31 vCPU-hours."]}}